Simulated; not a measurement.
{"formula": "Sr2CuHfS5", "space_group": "Cmc2_1", "property": "orbital make-up of the electronic states", "method": {"name": "r²SCAN, with Löwdin's projections of the states", "program": "our DFT code", "known_error": "In our tests on 61 crystals, our DFT code and VASP agreed within 0.05 eV on a centre and 1 point on a share nine times in ten, but another choice of orbitals often changes a share by 10 to 60% of itself, and typically moves a centre by 0.1 eV, or by 0.3 for an early metal's d and 0.7 for a metal's p."}, "notes": ["Our DFT code projects the states on free atoms' orbitals, made orthogonal by Löwdin's method, and our own script averages over energy, so counts and shares are approximate.", "A shell's centre is the mean energy of the middle 80% of its filled states, over all its element's atoms, and its marks are the means around their 10% and 90% points. Its count includes its share of the bonds, so a formally empty shell has one too.", "Energies are from the Fermi level, and states are counted down to −12 eV, or −17 for Hf 5d and S 3p. A shell may have gaps between its marks, so its centre is a mean and needn't be a level. Weight in a distant band can pull a mark far out, and the centre too.", "Densities of states are of both spins, and are converged to about 5%, except beside narrow peaks and in dips. Those at the Fermi level are averaged over about 0.1 eV, so beside a steep edge they take in its tail.", "The rest of the states lies in shells that aren't named, such as most elements' outer s, or in no orbital, as between the atoms. Most metals' empty p shells aren't projected on, so their neighbours' counts and shares take in part of that weight.", "The empty d shell of Sr is projected on for the shares, and not for the counts.", "The d shell of Sr is wide enough to take in part of the neighbours' states, so its weight at the Fermi level can be too high.", "These states are calculated without spin–orbit coupling, which would split Hf 5d."], "structure": {"cell": {"a": 3.824, "b": 17.266, "c": 12.119}, "sites": [["Sr", "4a", 0, 0.1153, 0], ["Sr", "4a", 0, 0.124, 0.3637], ["Cu", "4a", 0, 0.4427, 0.251], ["Hf", "4a", 0, 0.2012, 0.6712], ["S", "4a", 0, 0.0504, 0.6553], ["S", "4a", 0, 0.2947, 0.029], ["S", "4a", 0, 0.305, 0.3154], ["S", "4a", 0, 0.3456, 0.679], ["S", "4a", 0, 0.5003, 0.4144]], "relaxed_in": "r²SCAN", "starting_structure": "a calculated one from the Alexandria database"}, "values": {"filled_shells": {"Cu 3d": {"electrons_per_atom": 9.6, "centre_eV": -2.39, "lower_mark_eV": -3.9, "upper_mark_eV": -0.7}, "Hf 5d": {"electrons_per_atom": 2.6, "centre_eV": null, "lower_mark_eV": null, "upper_mark_eV": -1.7}, "S 3p": {"electrons_per_atom": 5.0, "centre_eV": -2.53, "lower_mark_eV": -4.4, "upper_mark_eV": -0.8}}, "states_at_the_fermi_level_per_eV_per_atom": 0.33, "mean_states_per_eV_per_atom_in_ranges_from_the_fermi_level": {"−1.5 to 0 eV": 0.7, "−0.3 to 0 eV": 0.38, "0 to 0.3 eV": 0.28, "0 to 1.5 eV": 0.092}, "shares_at_the_fermi_level_percent": {"S 3p": 65, "Cu 3d": 27, "Hf 5d": 3, "Sr 4d": 2, "the rest": 3}, "states_at_the_fermi_level_per_eV_per_atom_of_its_element": {"Sr 4d": 0.035, "Cu 3d": 0.81, "Hf 5d": 0.078, "S 3p": 0.39}}, "ground_state": {"method": "r²SCAN", "program": "our DFT code", "energy_above_hull_meV_per_atom": 47, "magnetic_order": "none"}, "notes_on_the_results": {"notes": ["Part of Hf 5d lies far down, among the s bands, which pull its lower mark down to −11.8 eV, and can pull its centre too, which comes out at −4.11 eV, so neither is given as a value.", "Within 1.5 eV of the Fermi level the density of states, per eV and atom and averaged over about 0.1 eV, is highest (1.11) at −1.05 eV. Unaveraged, it is under 0.002, as in a gap or a very light band, from about +0.52 to +1.02 eV."]}, "run_times": {"this_property": ["Our DFT code, r²SCAN single point with density of states, 2 runs (18 atoms, 300 k-points, 1,944-point k-mesh for the density of states): 3.8 to 4.0 min each on 16 vCPUs (AMD EPYC).", "Of these, the runs added for the analysis of the shells (methods run: r²SCAN) used 61 vCPU-minutes.", "Of these, the runs added for the analysis of the Fermi level (methods run: r²SCAN) used 63 vCPU-minutes.", "A calculation may also rest on runs that weren't added for it."]}}